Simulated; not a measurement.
{"formula": "InAs", "space_group": "P6_3mc", "property": "point defect", "of": {"defect": "Zr on In's site"}, "method": {"name": "HSE06 supercell at one k-point, with the atoms held where r²SCAN+rVV10 left them after a search in PBEsol, and corrected for its size", "program": "VASP 6.6.1, with our DFT code for the band gap and the permittivities, and pydefect 0.10.1 for the correction", "known_error": "Twenty donors' levels were 0.13 eV from measured ones on average, but the eight deeper than 0.1 eV were 0.3 off and the worst 1.2."}, "notes": ["Charges from +1 to −1 were calculated, in a supercell of 48 atoms whose images lie 11.1 Å apart. There, at one mean-value k-point, away from Γ, VASP relaxed nine defect structures with PBEsol, and then, with r²SCAN+rVV10, the best at each charge that the defect held. A relaxation stops, often at its first step in the second functional, once it is predicted to gain under 4 meV more in the first or 8 meV in the second, and that gain is counted. One that runs out of steps may have up to 50 meV left. The size correction (after Kumagai and Oba) uses a static permittivity of 13.1 to 14.5 by axis, from our DFT code's perturbation theory with r²SCAN. That functional gives this crystal a direct gap of only 0.21 eV, so the permittivity is a rough one, from a coarse k-mesh that avoids the points of high symmetry.", "Where Zr has a partly filled d or f shell, its levels are less sure, since its structures and spins are r²SCAN's, and a hybrid too can misplace such a shell.", "A shallow level's depth isn't the hybrid's own, since the model takes its mass and permittivity from the study in r²SCAN."], "caution": "Some of these results are doubtful; see the notes after them.", "structure": {"cell": {"a": 4.291, "c": 7.054}, "sites": [["In", "2b", "1/3", "2/3", 0], ["As", "2b", "1/3", "2/3", 0.3743]], "relaxed_in": "r²SCAN+rVV10", "starting_structure": "a calculated one from the Open Quantum Materials Database"}, "values": {"host_band_gap_eV": 0.47, "stable_charges": [1, 0], "transition_levels": [{"charges": "+1/0", "above_valence_band_eV": 0.47, "below_conduction_band_eV": 0.0, "kind": "shallow donor"}]}, "ground_state": {"method": "r²SCAN+rVV10", "program": "our DFT code", "energy_above_hull_meV_per_atom": 7, "magnetic_order": "none"}, "notes_on_the_results": {"notes": ["VASP then ran HSE06 on two of the defect's structures and on the perfect cell, with the atoms held. Those are the states that were stable in r²SCAN or might become so, and the hybrid hasn't tested any other charge. The valence-band top is the perfect cell's highest level, moved by r²SCAN's step from its k-point to the true top, and the gap of 0.5 eV is HSE06's by our DFT code.", "As the Fermi level rises through the gap, the defect's charge goes from +1 to 0. (+1/0) is shallow: no deeper state of its electron was found, and a hydrogen-like model with a calculated band mass of 0.049 free-electron masses binds it by under 0.01 eV. No negative state was found to be stable in the gap.", "Counting from the valence-band top, the study from r²SCAN+rVV10's energies, in the same gap, has (+1/0) shallow, under 0.01 eV from the conduction-band bottom by a hydrogen-like model.", "At a charge of +1, it has 4 As at 2.62 Å, where In had 4 As at 2.63 Å.", "With so narrow a gap in r²SCAN the bands are far from parabolic, so the band mass is rough, and so is a shallow level's depth. Only the nearest neighbours are listed, so longer bonds may be left out.", "The remaining notes are on the crystal's structure and ground state.", "The crystal lies 7 meV per atom above another structure of this formula, a measured one (COD 1537448) in space group F-43m.", "In r²SCAN+rVV10, a gap as narrow as this crystal's is often half the real one, or less."]}, "run_times": {"this_property": ["Our DFT code, r²SCAN single point, 2 runs (4 atoms): 6 s (108 k-points) and 10 s (486 k-points) on 4 vCPUs (Intel Xeon).", "Our DFT code, r²SCAN single point with band energies, 3 runs (4 atoms): from 6 s (245 k-points, bands at 3 k-points) to 14 s (245 k-points, bands at 112 k-points) on 4 vCPUs, summing to 28 s.", "Our DFT code, HSE06 single point (4 atoms, 196 k-points): 16 s on 16 vCPUs (AMD EPYC).", "Our DFT code, HSE06 single point with band energies (4 atoms, 196 k-points, bands at 3 k-points): 43 s on 16 vCPUs (AMD EPYC).", "Our DFT code, r²SCAN DFPT permittivity and Born charges with their ground state (4 atoms, 75 k-points): 95 s on 4 vCPUs (AMD EPYC).", "Our DFT code, r²SCAN DFPT Γ-point phonons with their ground state (4 atoms, 75 k-points): 3.8 min on 4 vCPUs (AMD EPYC).", "pydefect, finite-size charge corrections, 14 runs: 2 s each on 4 vCPUs, summing to 28 s.", "Its runs, timed or not, include those on the perfect crystal, and the semilocal search for the defect's structures."]}}